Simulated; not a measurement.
{"formula": "CdP4", "space_group": "P2_1/c", "property": "self-trapping of a carrier as a small polaron", "of": {"carrier": "hole"}, "method": {"name": "r²SCAN supercell at one k-point, searched from several distortions in PBEsol, with the carrier's self-interaction avoided by taking its energy from an orbital of the distorted, neutral cell and its forces from a run with a twentieth of it", "program": "VASP 6.6.1, with our DFT code for the permittivities", "known_error": "In 34 cases in oxides and halides, of which only three were free holes, it agreed with measurement on whether a carrier traps itself."}, "notes": ["A starting distortion around a single atom was calculated for P and Cd. The valence-band top is mixed with Cd's 4d levels, which r²SCAN puts too high. That favours a free hole, so a hole that would trap itself may have been missed."], "structure": {"cell": {"a": 5.289, "b": 5.176, "c": 7.66, "beta": 99.41}, "sites": [["Cd", "2a", 0, 0, 0], ["P", "4e", 0.2623, 0.2104, 0.7519], ["P", "4e", 0.3995, 0.602, 0.1003]], "relaxed_in": "r²SCAN", "starting_structure": "a measured one from the Crystallography Open Database"}, "values": {"trapping_energy_eV": 0.0}, "ground_state": {"method": "r²SCAN", "program": "our DFT code", "energy_above_hull_meV_per_atom": 0, "magnetic_order": "none"}, "repeats": [{"of": "the study of self-trapping", "report": ["Self-trapping wasn't repeated, since no localised state was found."]}], "notes_on_the_results": {"notes": ["The supercell has 50 atoms, and its images lie 10.0 Å apart. In that cell, at one mean-value k-point, away from Γ, VASP relaxed seven starting distortions with PBEsol, in which none bound the hole, and then the likeliest of them with r²SCAN. In r²SCAN, at that k-point, the undistorted cell's highest filled orbital is 84% on P and 16% on Cd, counting only what lies within spheres about the atoms.", "No self-trapped hole was found. From the likeliest starting structure it spread too far to count as localised in both functionals, even when the forces that it exerts on the atoms were artificially increased. So the trapping energy is given as 0. A large polaron, wider than the cell, isn't ruled out.", "The remaining notes are on the crystal's structure and ground state.", "At its size, the gap in r²SCAN is typically 20 to 40% too narrow, by our tests, and can be under half the real one."]}, "run_times": {"this_property": ["Our DFT code, r²SCAN single point (10 atoms, 48 k-points): 8 s on 4 vCPUs (AMD EPYC).", "Our DFT code, r²SCAN DFPT Γ-point phonons, permittivity and Born charges with their ground state (10 atoms, 120 k-points, 486-point k-mesh for the density and further k-points of its own for the field's response): 78 s on 16 vCPUs (AMD EPYC).", "Our DFT code, r²SCAN DFPT Γ-point phonons with their ground state (10 atoms, 420 k-points): 64 s on 16 vCPUs (AMD EPYC)."]}}